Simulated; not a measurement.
{"formula": "CaMg30NbO32", "space_group": "P4/mmm", "property": "band gap", "method": {"name": "HSE06, without phonons or spin–orbit coupling", "program": "dft", "known_error": "In our one test on a magnet of a 4d or 5d metal HSE06's gap was about 2 eV wider than the measured one, and in 44 magnetic insulators of 3d metals it missed by 0.7 eV on average."}, "notes": ["The remaining notes are on the crystal's structure and ground state.", "r²SCAN can choose the wrong magnetic order, or give one to a crystal that really has none."], "structure": {"cell": {"a": 8.481, "c": 8.527}, "sites": [["Ca", "1a", 0, 0, 0], ["Mg", "1c", 0.5, 0.5, 0], ["Mg", "1d", 0.5, 0.5, 0.5], ["Mg", "2e", 0, 0.5, 0.5], ["Mg", "2f", 0, 0.5, 0], ["Mg", "4j", 0.2531, 0.2531, 0], ["Mg", "4k", 0.2521, 0.2521, 0.5], ["Mg", "8s", 0.2548, 0, 0.2506], ["Mg", "8t", 0.2505, 0.5, 0.2502], ["Nb", "1b", 0, 0, 0.5], ["O", "2g", 0, 0, 0.2494], ["O", "2h", 0.5, 0.5, 0.2502], ["O", "4i", 0, 0.5, 0.2507], ["O", "4l", 0.2638, 0, 0], ["O", "4m", 0.2632, 0, 0.5], ["O", "4n", 0.2526, 0.5, 0], ["O", "4o", 0.252, 0.5, 0.5], ["O", "8r", 0.2498, 0.2498, 0.2502]], "relaxed_in": "r²SCAN", "starting_structure": "a calculated one from the Materials Project"}, "values": {"band_gap_eV": 1.8, "gap_type": null, "least_direct_gap_eV": null}, "ground_state": {"method": "r²SCAN", "program": "dft", "energy_above_hull_meV_per_atom": 69, "band_gap_eV": 1.13, "magnetic_order": "antiferromagnetic"}, "notes_on_the_results": {"notes": ["Whether the gap is direct is left open, since the calculated cell, of 128 atoms, is nearly 64 copies of a smaller one, whose bands it folds together.", "The remaining notes are on the crystal's structure and ground state.", "The spins lie 8.5 Å or more apart and hardly couple, so they would be paramagnetic at all but the lowest temperatures."]}, "run_times": {"this_property": ["HSE06 single point (128 atoms, 4 k-points, spin-polarised): 2.1 min on 32 vCPUs (Intel Xeon)."]}}